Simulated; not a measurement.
{"formula": "ScRh2In", "space_group": "Fm-3m", "property": "plasma frequency and Fermi velocity", "method": {"name": "r²SCAN", "program": "The DFT code and BoltzTraP2 26.3.1", "known_error": "In our tests on 28 metals, its plasma frequencies missed the measured ones by 13% in the median and were mostly too high, most of all in the magnets Fe and FeSn, at 1.7 and 2.6 times the measured."}, "notes": ["BoltzTraP2 interpolated the bands from 120 irreducible k-points. The sums over the Fermi surface are at 300 K, without spin–orbit coupling. The plasma frequency is Drude's, unscreened. All electrons are taken to have one mean free path λ, which isn't calculated. Correlations that make electrons heavier are left out."], "structure": {"cell": {"a": 6.392}, "sites": [["Sc", "4a", 0, 0, 0], ["Rh", "8c", 0.25, 0.25, 0.25], ["In", "4b", 0.5, 0.5, 0.5]], "relaxed_in": "r²SCAN", "starting_structure": "a calculated one from the Open Quantum Materials Database"}, "values": {"plasma_frequency_eV": 3.17, "rms_fermi_velocity_1e5_m_per_s": 6.19, "resistivity_times_mean_free_path_1e-16_ohm_m2": 32.4}, "ground_state": {"method": "r²SCAN", "program": "dft", "energy_above_hull_meV_per_atom": 0, "magnetic_order": "none"}, "notes_on_the_results": {"notes": ["On their own k-mesh, these sums have 0.16 states per eV and atom at the Fermi level."]}, "run_times": {"this_property": ["r²SCAN single point with band energies, 3 runs (4 atoms, 9×9×9 k-mesh): from 7 s (bands at 47 k-points) to 13 s (bands at 120 k-points) on 4 vCPUs (AMD EPYC), summing to 32 s.", "BoltzTraP2, band interpolation and Boltzmann transport, 2 runs (4 atoms, 3 bands): 9 s (47 irreducible k-points) and 9 s (120 irreducible k-points) on 4 vCPUs (Intel Xeon).", "Together these used 3.3 vCPU-minutes."]}}